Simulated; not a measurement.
{"formula": "ZnC6H2O4N2·2H2O", "space_group": "P-1", "property": "point defect", "of": {"defect": "F on O's site", "site": ["O", "2i", 0.4365, 0.287, 0.1323]}, "method": {"name": "r²SCAN+rVV10 supercell at one k-point, searched from several starting structures in PBEsol, corrected for its size, and set against HSE06's band edges", "program": "VASP 6.6.1, with our DFT code for the band edges and the permittivity, and pydefect 0.10.1 for the correction"}, "notes": ["Charges from +1 to −1 were calculated, in a supercell of 84 atoms whose images lie 9.5 Å apart. There, at one mean-value k-point, away from Γ, VASP relaxed 13 defect structures with PBEsol, and then, with r²SCAN+rVV10, the best at each charge that the defect held. A relaxation stops, often at its first step in the second functional, once it is predicted to gain under 4 meV more in the first or 8 meV in the second, and that gain is counted. One that runs out of steps may have up to 50 meV left. The size correction (after Kumagai and Oba) uses a static permittivity of 3.8 to 5.8 by axis. Of three sites it is on the one that is lowest at a charge of +1, by 1.17 and 1.32 eV in PBEsol. Its other charges were started only there, and on another site its levels may differ.", "The remaining notes are on the crystal's structure and ground state.", "The gap in r²SCAN+rVV10 is typically 20 to 30% too narrow, by our tests."], "caution": "Some of these results are doubtful; see the notes after them.", "structure": {"cell": {"a": 4.973, "b": 6.392, "c": 7.007, "alpha": 100.38, "beta": 102.99, "gamma": 112.57}, "sites": [["Zn", "1a", 0, 0, 0], ["C", "2i", 0.0938, 0.8758, 0.3796], ["C", "2i", 0.1058, 0.8575, 0.576], ["C", "2i", 0.2151, 0.7454, 0.247], ["O", "2i", 0.1916, 0.7724, 0.0697], ["O", "2i", 0.3351, 0.6288, 0.3233], ["O", "2i", 0.4365, 0.287, 0.1323], ["N", "2i", 0.0132, 0.9832, 0.695], ["H", "2i", 0.1978, 0.7459, 0.6371], ["H", "2i", 0.4274, 0.436, 0.1912], ["H", "2i", 0.4182, 0.6934, 0.9452]], "relaxed_in": "r²SCAN+rVV10", "starting_structure": "a measured one from the Crystallography Open Database"}, "values": {"host_band_gap_eV": 3.6, "stable_charges": [1, 0], "further_charges_may_be_stable": true, "transition_levels": [{"charges": "+1/0", "above_valence_band_eV": null, "below_conduction_band_eV": null}], "formation_energy_with_fermi_level_at_valence_band_top_eV": {"+1": -1.97, "0": null}, "formation_energy_with_fermi_level_in_mid_gap_eV": -0.17, "growth_for_these_energies": {"chemical_potentials_from_elements_at_0_K_eV": {"F": -3.36, "O": -2.23}, "in_equilibrium_with": ["the phases into which the crystal would decompose, in its place", "elemental C", "solid C₃H₃O₃N₃ from the Materials Project", "solid NH₄CH₂O₂N from the Materials Project", "solid NH₄HCO₃ from the Materials Project", "solid NH₄F from the Materials Project"]}}, "ground_state": {"method": "r²SCAN+rVV10", "program": "our DFT code", "energy_above_hull_meV_per_atom": 150, "magnetic_order": "none"}, "notes_on_the_results": {"notes": ["Aligned by the mean electrostatic potential, HSE06's valence-band top lies 0.90 eV below r²SCAN+rVV10's, and its conduction-band bottom 0.45 eV above r²SCAN+rVV10's, whose gap is 2.25 eV with the supercell's settings. Unless it is said below, a deep level stays put while those edges move, so its depth changes by that edge's shift.", "The level (+1/0) isn't settled: at a charge of 0, the search for a trapped electron found only one that has at most a quarter of its orbital on any one atom, and whose depth this method can't give. Such a carrier can still be a small polaron that one atom shares with its neighbours. By r²SCAN or r²SCAN+rVV10, with the self-interaction taken out, most that we examined had over two thirds of their orbital on seven atoms. It isn't known whether the defect can turn negative.", "At a charge of +1, it has 2 H at 1.24 to 1.48 Å, where O had 2 H at 0.99 Å, and lies 0.5 Å off the site.", "By these energies the crystal can't form from H₂, N₂ and O₂ at 1000 K and 1 bar (−0.71 eV for H, −1.03 eV for N and −1.10 eV for O), so, of the growths that its competing phases allow, the one that needs the least of those gases is taken, whether or not it is the best. These energies put the crystal 149 meV per atom above its competing phases of other formulas, so it is taken as level with them, which narrows the chemical potentials' range or fixes them.", "At a charge of −1 the extra electrons spread widely from each of the search's usual starting structures that settled in PBEsol, whose conduction band lies too low. So four distorted starting structures were relaxed again at a k-point where that band lies 0.14 eV higher. None gave a settled structure with those electrons localised in the gap. A DX centre isn't ruled out.", "These further numbers aren't settled. At a charge of 0 the search for a trapped electron found one that is bound by 1.46 eV, but only 20% of it lies on its leading atom. The distortion that traps the electron costs 0.64 eV, so that its light would peak at 1.50 eV.", "These numbers aren't settled, and are only for information. With the Fermi level at the valence-band top, the formation energy came out at 1.39 eV or less at a charge of 0. A bound isn't a run's energy, but that of the next charge with a weakly bound carrier added.", "With the Fermi level less than 1.97 eV above the valence-band top its energy is below zero, so it would form until it had pushed the Fermi level back. No growth is in equilibrium with so unstable a crystal. Its own atoms' chemical potentials are on average 0.15 eV higher than those that are used, and one element's may be many times that, which would shift the formation energies, but not the levels. The supercell's shape and volume were held, and the strain around this F reaches its images, so the formation energies may be too high or too low.", "Only the nearest neighbours are listed, so longer bonds may be left out. HSE06 often makes so wide a gap too narrow, by a few tenths of an eV or, in the widest, by over 2 eV, so levels may lie further from one edge or both than is given, and one just inside the true gap may be missed. The edges' error also passes into the formation energies of charged states, and of those with a shallow or localised carrier.", "The remaining notes are on the crystal's structure and ground state.", "Its volume ends 6% smaller than in the measured structure from which it began. The calculation leaves out thermal and zero-point expansion."], "on_the_method": {"known_error": "Twenty donors' levels were 0.15 eV from measured ones on average, but the seven deeper than 0.1 eV were 0.4 off and the worst 1.4; formation energies were 0.5 eV off for Schottky and Frenkel pairs, nearly all in halides, and a like calculation of neutral oxygen vacancies was 0.8 eV off."}}, "run_times": {"this_property": ["Our DFT code, r²SCAN single point (21 atoms, 60 k-points): 9 s on 4 vCPUs (AMD EPYC).", "Our DFT code, r²SCAN single point (21 atoms, 240 k-points): 13 s on 16 vCPUs (AMD EPYC).", "Our DFT code, r²SCAN single point with band energies, 3 runs (21 atoms, 60 k-points): from 6 s (bands at 30 k-points) to 10 s (bands at 212 k-points) on 16 vCPUs (AMD EPYC), summing to 23 s.", "Our DFT code, HSE06 single point with band energies (21 atoms, 60 k-points, bands at 3 k-points): 54 s on 16 vCPUs (AMD EPYC).", "Our DFT code, r²SCAN single point with band energies (21 atoms, 108 k-points, bands at 4 k-points): 5 s on 16 vCPUs (AMD EPYC).", "Our DFT code, r²SCAN DFPT Γ-point phonons, permittivity and Born charges with their ground state (21 atoms, 96 k-points, further k-points of its own for the field's response): 80 s on 16 vCPUs (Intel Xeon).", "pydefect, finite-size charge corrections, 27 runs: 2 to 4 s each on 4 vCPUs (AMD EPYC), summing to 71 s.", "Its runs, timed or not, include those on the perfect crystal, and any on an element, but not those behind its hull of competing phases."]}}